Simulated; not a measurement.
{"material": "amorphous Si₀.₇Ge₀.₃O₂ on Si", "family": "amorphous insulators on silicon, germanium and other cubic channels", "design": {"channel": "Si", "host": "Si", "guest": "Ge", "share": 0.3, "nitrogen": 0}, "what": "one periodic stack of amorphous Si₀.₇Ge₀.₃O₂ and Si(001), with two interfaces", "formula": "Ge13O102Si118", "method": "A stack is periodic, with two abrupt interfaces on Si(001), and has no native oxide, interlayer, hydrogen or fixed charge. The insulator has just enough extra anions to take the electrons of the faces' cut bonds. The insulator was melted and quenched between the faces by the learned potential PET-MAD, with every mass set to 25 u, under restraints that keep the channel whole, its back bonds free of anions, the anions apart and the film unpolarised. Then r²SCAN relaxed it for up to about eight steps at one k-point, with the channel's inner planes held, and lined up the two sides by the potentials at their atoms. The insulator's edges are medians over 6 cells of the glass alone, which PET-MAD quenched and r²SCAN relaxed. They are from PBE0 with 1/ε∞ of exact exchange, in one snapshot of PET-MAD's zero-point and 300 K vibrations. The channel's edges are HSE06's at r²SCAN's lattice, with the valence edge raised as spin–orbit coupling raises r²SCAN's. The code is our DFT code, but for the channel's lattice and spin–orbit shift and the glass's ε∞, which are VASP's.", "check_against_measurements": {"summary": "This method failed its check, against internal photoemission from one group on 12 channels and photoemission from seven groups on silicon. Between channels, a change in the insulator's conduction edge over the channel's valence edge was 0.68 eV off (root mean square), where 0.5 was allowed and predicting no change gives 0.70. A change of insulator was 0.69 eV off for electrons, against 0.64, and 0.87 for holes, against 0.92. Without silica, both were about twice as far off as predicting no change. Against internal photoemission, the conduction edges of insulators other than silica lay 0.5 eV too low on silicon, on average, and 0.5 eV too high on germanium. Barriers for holes were 0.7 eV too high on average, and Al₂O₃'s and HfO₂'s on silicon 0.9 to 2.3 eV too high. Nine of the alloy channels weren't compared, SiGe among them. The channel's gap, which the barrier for electrons subtracts, is unchecked, as are the density, the permittivity and the bonds.", "properties": {}}, "caveats": ["The potential feels no long-range field, and it sets where the ions near the interface end up, and so the interface's dipole. Melting eight pairs again in r²SCAN moved their mean barriers by up to 0.7 eV, and the standard errors leave that out.", "A stack has a gap if r²SCAN gives it over 0.3 eV at its one k-point. The others are averaged in, and the mean is unsound if they are the majority.", "By our own rule, a cell is partly crystallised if its cations' strongest Bragg peak is over half a perfect crystal's. Glassy ones have 0.15 to 0.4 of it, and some lie between.", "The hybrid's gaps of these glasses can miss those of real films by about 2 eV either way. Silica's is 9.9 eV against a measured 8.9 (Afanas'ev and Stesmans, 2000)."], "against_photoemission": "This very pair wasn't compared. In the check's SiO₂ on Si, the insulator's conduction edge over the channel's valence edge is 0.11 eV below the median of 3 series of measurements (whose values span 0.2 eV), and the barrier for holes is 1.13 eV above the median of 5 series of measurements (whose values span 0.5 eV). This design may miss by another amount.", "this_stack": {"electron_barrier_ev": 3.099, "hole_barrier_ev": 3.938, "r2scan_gap_at_one_k_point_ev": 1.107}, "mean_of_all_stacks": {"electron_barrier_ev": 2.339, "hole_barrier_ev": 4.699, "percent_with_a_gap": 60.0}, "partly_crystallised": false, "strongest_bragg_peak_of_the_cations": 0.225, "mean_atom_of_the_channel_faces": {"bonds_to_insulator_anions": 2.188, "bonds_to_insulator_cations": 0.0, "bonds_along_the_face": 0.0, "share_with_under_four_bonds": 0.062}, "largest_force_left_ev_angstrom": 0.234, "quench_ps": 13.8, "structure_from_learned_potential": {"lattice_angstrom": [[10.88, 0.0, 0.0], [0.0, 10.88, 0.0], [0.0, 0.0, 33.622]], "sites_fractional": [["Si", 0.9767, 0.9873, 0.4038], ["Si", 0.2488, 0.3253, 0.4291], ["Si", 0.9998, 0.5006, 0.4099], ["Si", 0.2209, 0.7177, 0.4082], ["Si", 0.4898, 0.0377, 0.3895], ["Si", 0.7768, 0.2878, 0.4026], ["Si", 0.4725, 0.4614, 0.3977], ["Si", 0.7807, 0.7695, 0.4148], ["Si", 0.1291, 0.3728, 0.3688], ["Si", 0.3346, 0.1459, 0.3618], ["Si", 0.1257, 0.8731, 0.367], ["Si", 0.3672, 0.6213, 0.3651], ["Si", 0.6266, 0.3715, 0.3603], ["Si", 0.8699, 0.1281, 0.3643], ["Si", 0.6216, 0.8722, 0.3695], ["Si", 0.8738, 0.6271, 0.3677], ["Si", 0.0029, 0.2494, 0.3256], ["Si", 0.2449, 0.9945, 0.3231], ["Si", 0.9986, 0.7503, 0.3254], ["Si", 0.2466, 0.4962, 0.3243], ["Si", 0.4957, 0.2423, 0.3234], ["Si", 0.7452, 0.9979, 0.3251], ["Si", 0.4987, 0.7485, 0.3261], ["Si", 0.7511, 0.5053, 0.324], ["Si", 0.125, 0.125, 0.2831], ["Si", 0.375, 0.375, 0.2831], ["Si", 0.125, 0.625, 0.2831], ["Si", 0.375, 0.875, 0.2831], ["Si", 0.625, 0.125, 0.2831], ["Si", 0.875, 0.375, 0.2831], ["Si", 0.625, 0.625, 0.2831], ["Si", 0.875, 0.875, 0.2831], ["Si", 0.0, 0.0, 0.2427], ["Si", 0.25, 0.25, 0.2427], ["Si", 0.0, 0.5, 0.2427], ["Si", 0.25, 0.75, 0.2427], ["Si", 0.5, 0.0, 0.2427], ["Si", 0.75, 0.25, 0.2427], ["Si", 0.5, 0.5, 0.2427], ["Si", 0.75, 0.75, 0.2427], ["Si", 0.125, 0.375, 0.2022], ["Si", 0.375, 0.125, 0.2022], ["Si", 0.125, 0.875, 0.2022], ["Si", 0.375, 0.625, 0.2022], ["Si", 0.625, 0.375, 0.2022], ["Si", 0.875, 0.125, 0.2022], ["Si", 0.625, 0.875, 0.2022], ["Si", 0.875, 0.625, 0.2022], ["Si", 0.0, 0.25, 0.1618], ["Si", 0.25, 0.0, 0.1618], ["Si", 0.0, 0.75, 0.1618], ["Si", 0.25, 0.5, 0.1618], ["Si", 0.5, 0.25, 0.1618], ["Si", 0.75, 0.0, 0.1618], ["Si", 0.5, 0.75, 0.1618], ["Si", 0.75, 0.5, 0.1618], ["Si", 0.125, 0.125, 0.1213], ["Si", 0.375, 0.375, 0.1213], ["Si", 0.125, 0.625, 0.1213], ["Si", 0.375, 0.875, 0.1213], ["Si", 0.625, 0.125, 0.1213], ["Si", 0.875, 0.375, 0.1213], ["Si", 0.625, 0.625, 0.1213], ["Si", 0.875, 0.875, 0.1213], ["Si", 0.0016, 0.0027, 0.0806], ["Si", 0.2551, 0.242, 0.0806], ["Si", 0.9991, 0.4998, 0.0788], ["Si", 0.2505, 0.7445, 0.0824], ["Si", 0.5032, 0.0003, 0.082], ["Si", 0.753, 0.2501, 0.08], ["Si", 0.5015, 0.4956, 0.0836], ["Si", 0.7487, 0.7515, 0.0807], ["Si", 0.1385, 0.3749, 0.0416], ["Si", 0.3802, 0.1136, 0.0391], ["Si", 0.1245, 0.867, 0.0424], ["Si", 0.3618, 0.6012, 0.0459], ["Si", 0.6215, 0.3749, 0.0417], ["Si", 0.8798, 0.1282, 0.0405], ["Si", 0.6282, 0.8842, 0.0403], ["Si", 0.8632, 0.6203, 0.0385], ["Si", 0.0653, 0.2967, 0.9807], ["Si", 0.2855, 0.9468, 0.0036], ["Si", 0.969, 0.7721, 0.0039], ["Si", 0.2715, 0.4446, 0.9846], ["Si", 0.4915, 0.2595, 0.001], ["Si", 0.7743, 0.9943, 0.997], ["Si", 0.4986, 0.73, 0.0146], ["Si", 0.7021, 0.5283, 0.999], ["Ge", 0.7751, 0.2193, 0.8705], ["O", 0.5521, 0.1096, 0.7592], ["O", 0.205, 0.7796, 0.9151], ["O", 0.3734, 0.8126, 0.9868], ["O", 0.2869, 0.7662, 0.4488], ["Si", 0.8819, 0.0064, 0.8136], ["O", 0.5856, 0.052, 0.6715], ["O", 0.6109, 0.9764, 0.5609], ["O", 0.6559, 0.1322, 0.8883], ["O", 0.4051, 0.8728, 0.5105], ["O", 0.6357, 0.8857, 0.7357], ["Si", 0.0978, 0.0895, 0.7671], ["Si", 0.7673, 0.3914, 0.735], ["O", 0.8925, 0.5572, 0.8346], ["O", 0.0571, 0.2225, 0.6629], ["O", 0.9682, 0.3104, 0.5134], ["O", 0.7509, 0.5303, 0.7189], ["O", 0.7371, 0.4717, 0.9553], ["Si", 0.3596, 0.2093, 0.5884], ["O", 0.4956, 0.29, 0.4794], ["Si", 0.688, 0.8451, 0.8301], ["O", 0.8161, 0.9121, 0.8448], ["O", 0.1021, 0.7344, 0.7783], ["O", 0.4188, 0.1725, 0.6305], ["O", 0.122, 0.5371, 0.8617], ["O", 0.9566, 0.7312, 0.511], ["O", 0.8698, 0.5041, 0.5917], ["Si", 0.5945, 0.0884, 0.9317], ["O", 0.8759, 0.8841, 0.4168], ["O", 0.5083, 0.504, 0.4429], ["Ge", 0.9872, 0.5934, 0.6208], ["O", 0.8273, 0.1114, 0.5406], ["O", 0.2189, 0.2489, 0.596], ["O", 0.4676, 0.5739, 0.59], ["Si", 0.9728, 0.4557, 0.5021], ["O", 0.8707, 0.8795, 0.9933], ["O", 0.7283, 0.6894, 0.5399], ["O", 0.7334, 0.0454, 0.9549], ["O", 0.4121, 0.2985, 0.7761], ["O", 0.5971, 0.6378, 0.9916], ["O", 0.9881, 0.7263, 0.8837], ["Si", 0.3018, 0.9406, 0.7198], ["O", 0.1926, 0.1902, 0.783], ["O", 0.9821, 0.5631, 0.7271], ["O", 0.3992, 0.9145, 0.873], ["Si", 0.0851, 0.6805, 0.5419], ["Ge", 0.7701, 0.5378, 0.5536], ["O", 0.8324, 0.96, 0.7705], ["Ge", 0.9301, 0.1834, 0.6914], ["O", 0.0931, 0.6786, 0.6569], ["O", 0.4461, 0.4978, 0.5181], ["O", 0.8305, 0.4962, 0.5068], ["O", 0.0538, 0.1593, 0.9615], ["Si", 0.1368, 0.429, 0.8279], ["O", 0.4563, 0.7185, 0.9165], ["Ge", 0.1192, 0.5982, 0.7495], ["O", 0.5858, 0.9368, 0.81], ["O", 0.2226, 0.6381, 0.5693], ["Si", 0.7148, 0.0202, 0.5279], ["O", 0.4466, 0.1336, 0.9166], ["O", 0.405, 0.9104, 0.7544], ["Si", 0.958, 0.1866, 0.5391], ["O", 0.0069, 0.7055, 0.5834], ["Si", 0.8591, 0.4064, 0.9363], ["O", 0.9306, 0.5074, 0.9103], ["Si", 0.8743, 0.4136, 0.82], ["O", 0.2881, 0.4195, 0.4651], ["O", 0.3479, 0.0547, 0.6945], ["Si", 0.5428, 0.9633, 0.7642], ["O", 0.638, 0.3383, 0.7515], ["O", 0.5772, 0.1894, 0.9697], ["O", 0.339, 0.6669, 0.647], ["O", 0.478, 0.2514, 0.701], ["O", 0.2811, 0.5756, 0.9609], ["Ge", 0.7201, 0.9811, 0.6491], ["O", 0.855, 0.3959, 0.774], ["Si", 0.3122, 0.2432, 0.8063], ["Ge", 0.3498, 0.6829, 0.595], ["O", 0.3736, 0.0869, 0.5601], ["O", 0.868, 0.6225, 0.657], ["O", 0.5576, 0.9369, 0.9309], ["Si", 0.2253, 0.6924, 0.6756], ["O", 0.7185, 0.2559, 0.4462], ["O", 0.0246, 0.9388, 0.9208], ["Si", 0.8635, 0.6197, 0.7039], ["O", 0.4101, 0.8369, 0.5921], ["O", 0.5425, 0.1046, 0.4283], ["Si", 0.1285, 0.0907, 0.4743], ["O", 0.3995, 0.3681, 0.9843], ["Si", 0.4339, 0.4276, 0.4772], ["O", 0.8309, 0.3053, 0.702], ["Si", 0.497, 0.4591, 0.5618], ["O", 0.8423, 0.0613, 0.6753], ["Si", 0.0564, 0.7936, 0.9199], ["O", 0.9388, 0.3737, 0.9759], ["O", 0.8786, 0.3922, 0.4056], ["O", 0.0767, 0.4529, 0.6275], ["O", 0.0078, 0.3515, 0.8317], ["Si", 0.7639, 0.8346, 0.754], ["O", 0.1712, 0.7863, 0.5182], ["O", 0.1107, 0.6205, 0.4128], ["Ge", 0.3216, 0.7167, 0.9426], ["O", 0.9977, 0.1426, 0.738], ["Ge", 0.4505, 0.9434, 0.5555], ["O", 0.2398, 0.6072, 0.7166], ["O", 0.3789, 0.1343, 0.831], ["O", 0.1764, 0.3657, 0.9562], ["O", 0.0683, 0.1055, 0.5182], ["Ge", 0.13, 0.0564, 0.9306], ["O", 0.033, 0.0124, 0.8052], ["O", 0.0163, 0.4684, 0.4566], ["O", 0.7587, 0.3594, 0.8456], ["O", 0.6208, 0.791, 0.869], ["O", 0.6439, 0.4401, 0.5611], ["O", 0.7301, 0.7542, 0.7943], ["O", 0.0238, 0.7249, 0.9615], ["Si", 0.4609, 0.1304, 0.6731], ["O", 0.8533, 0.1399, 0.8327], ["O", 0.0693, 0.5334, 0.5283], ["O", 0.0175, 0.0565, 0.4441], ["O", 0.8449, 0.2754, 0.9143], ["Si", 0.8136, 0.7564, 0.5058], ["O", 0.8397, 0.7575, 0.7225], ["O", 0.7766, 0.9018, 0.5082], ["O", 0.2566, 0.3454, 0.8369], ["O", 0.4352, 0.327, 0.5722], ["Ge", 0.0789, 0.298, 0.6162], ["Ge", 0.3631, 0.0726, 0.8782], ["O", 0.2277, 0.9825, 0.4748], ["O", 0.6292, 0.0993, 0.4981], ["Si", 0.5957, 0.1925, 0.4639], ["Si", 0.2705, 0.8474, 0.49], ["O", 0.2495, 0.8315, 0.6944], ["Si", 0.5108, 0.8456, 0.8964], ["O", 0.2472, 0.9957, 0.9604], ["O", 0.7622, 0.7216, 0.4595], ["Si", 0.9825, 0.5817, 0.8722], ["O", 0.2005, 0.2069, 0.4537], ["O", 0.203, 0.0985, 0.8872], ["O", 0.1828, 0.9743, 0.7504], ["Si", 0.5208, 0.2507, 0.7466], ["Ge", 0.1863, 0.8513, 0.8008], ["O", 0.9757, 0.219, 0.5857], ["O", 0.1542, 0.4849, 0.7842], ["O", 0.3843, 0.3353, 0.4045]]}, "structure_after_r2scan": {"lattice_angstrom": [[10.88, 0.0, 0.0], [0.0, 10.88, 0.0], [0.0, 0.0, 33.622]], "sites_fractional": [["Si", 0.9787, 0.9981, 0.4023], ["Si", 0.2628, 0.3368, 0.4306], ["Si", 0.9823, 0.5309, 0.4105], ["Si", 0.2209, 0.7127, 0.4038], ["Si", 0.4934, 0.0711, 0.3887], ["Si", 0.8042, 0.3033, 0.3973], ["Si", 0.4812, 0.4699, 0.395], ["Si", 0.7699, 0.7959, 0.4143], ["Si", 0.1755, 0.3268, 0.3644], ["Si", 0.3294, 0.159, 0.3559], ["Si", 0.1235, 0.8753, 0.3676], ["Si", 0.3712, 0.6228, 0.3624], ["Si", 0.6381, 0.3803, 0.3597], ["Si", 0.8753, 0.1318, 0.3614], ["Si", 0.6139, 0.8905, 0.3695], ["Si", 0.8589, 0.6507, 0.3681], ["Si", 0.0087, 0.2515, 0.3241], ["Si", 0.2436, 0.993, 0.3226], ["Si", 0.9993, 0.7537, 0.3251], ["Si", 0.2491, 0.4934, 0.3236], ["Si", 0.506, 0.2502, 0.3226], ["Si", 0.747, 0.0019, 0.3243], ["Si", 0.5011, 0.7537, 0.3255], ["Si", 0.7565, 0.5133, 0.3229], ["Si", 0.125, 0.125, 0.2831], ["Si", 0.375, 0.375, 0.2831], ["Si", 0.125, 0.625, 0.2831], ["Si", 0.375, 0.875, 0.2831], ["Si", 0.625, 0.125, 0.2831], ["Si", 0.875, 0.375, 0.2831], ["Si", 0.625, 0.625, 0.2831], ["Si", 0.875, 0.875, 0.2831], ["Si", 0.0, 0.0, 0.2427], ["Si", 0.25, 0.25, 0.2427], ["Si", 0.0, 0.5, 0.2427], ["Si", 0.25, 0.75, 0.2427], ["Si", 0.5, 0.0, 0.2427], ["Si", 0.75, 0.25, 0.2427], ["Si", 0.5, 0.5, 0.2427], ["Si", 0.75, 0.75, 0.2427], ["Si", 0.125, 0.375, 0.2022], ["Si", 0.375, 0.125, 0.2022], ["Si", 0.125, 0.875, 0.2022], ["Si", 0.375, 0.625, 0.2022], ["Si", 0.625, 0.375, 0.2022], ["Si", 0.875, 0.125, 0.2022], ["Si", 0.625, 0.875, 0.2022], ["Si", 0.875, 0.625, 0.2022], ["Si", 0.0, 0.25, 0.1618], ["Si", 0.25, 0.0, 0.1618], ["Si", 0.0, 0.75, 0.1618], ["Si", 0.25, 0.5, 0.1618], ["Si", 0.5, 0.25, 0.1618], ["Si", 0.75, 0.0, 0.1618], ["Si", 0.5, 0.75, 0.1618], ["Si", 0.75, 0.5, 0.1618], ["Si", 0.125, 0.125, 0.1213], ["Si", 0.375, 0.375, 0.1213], ["Si", 0.125, 0.625, 0.1213], ["Si", 0.375, 0.875, 0.1213], ["Si", 0.625, 0.125, 0.1213], ["Si", 0.875, 0.375, 0.1213], ["Si", 0.625, 0.625, 0.1213], ["Si", 0.875, 0.875, 0.1213], ["Si", 0.0061, 0.9982, 0.0818], ["Si", 0.2491, 0.2397, 0.0792], ["Si", 0.9959, 0.4936, 0.0779], ["Si", 0.2517, 0.7432, 0.0811], ["Si", 0.5049, 0.0011, 0.0813], ["Si", 0.7528, 0.2506, 0.0814], ["Si", 0.5037, 0.495, 0.0828], ["Si", 0.7517, 0.7517, 0.0797], ["Si", 0.0665, 0.3052, 0.0469], ["Si", 0.3876, 0.1222, 0.0382], ["Si", 0.1351, 0.8729, 0.0407], ["Si", 0.3744, 0.6094, 0.0426], ["Si", 0.6327, 0.3818, 0.0414], ["Si", 0.9014, 0.1461, 0.044], ["Si", 0.6418, 0.8965, 0.0392], ["Si", 0.8719, 0.626, 0.0361], ["Si", 0.088, 0.3299, 0.9807], ["Si", 0.2983, 0.957, 0.0016], ["Si", 0.981, 0.7817, 0.0021], ["Si", 0.3258, 0.4894, 0.9838], ["Si", 0.5059, 0.2678, 0.0005], ["Si", 0.7952, 0.0112, 0.9961], ["Si", 0.5161, 0.7417, 0.0121], ["Si", 0.7115, 0.5353, 0.9967], ["Ge", 0.7909, 0.2439, 0.8662], ["O", 0.5481, 0.1485, 0.7541], ["O", 0.2191, 0.7941, 0.9119], ["O", 0.3906, 0.8254, 0.9837], ["O", 0.2787, 0.7605, 0.4459], ["Si", 0.8972, 0.0368, 0.8071], ["O", 0.6068, 0.118, 0.6702], ["O", 0.611, 0.0006, 0.5521], ["O", 0.6797, 0.1524, 0.8868], ["O", 0.4047, 0.8917, 0.5035], ["O", 0.6492, 0.9329, 0.7286], ["Si", 0.1154, 0.12, 0.7635], ["Si", 0.7674, 0.4286, 0.7297], ["O", 0.8871, 0.5915, 0.8334], ["O", 0.0651, 0.2538, 0.66], ["O", 0.9828, 0.3229, 0.5087], ["O", 0.7523, 0.5646, 0.7111], ["O", 0.7465, 0.4765, 0.9533], ["Si", 0.3653, 0.23, 0.583], ["O", 0.5288, 0.3132, 0.4768], ["Si", 0.7041, 0.8779, 0.8227], ["O", 0.8351, 0.9382, 0.8372], ["O", 0.1061, 0.7673, 0.7707], ["O", 0.4334, 0.1953, 0.6238], ["O", 0.119, 0.5704, 0.8564], ["O", 0.9602, 0.7345, 0.505], ["O", 0.8867, 0.5187, 0.5892], ["Si", 0.6176, 0.1079, 0.9302], ["O", 0.8762, 0.9003, 0.4181], ["O", 0.521, 0.5217, 0.4386], ["Ge", 0.0005, 0.6159, 0.6171], ["O", 0.8328, 0.1323, 0.5366], ["O", 0.2254, 0.2665, 0.5923], ["O", 0.4711, 0.5946, 0.5869], ["Si", 0.9721, 0.4703, 0.5023], ["O", 0.8858, 0.8921, 0.9912], ["O", 0.7355, 0.7034, 0.539], ["O", 0.7568, 0.0625, 0.9536], ["O", 0.4165, 0.3422, 0.7734], ["O", 0.6074, 0.6455, 0.9878], ["O", 0.9961, 0.7588, 0.8822], ["Si", 0.3154, 0.9657, 0.7155], ["O", 0.2112, 0.2152, 0.7815], ["O", 0.9826, 0.5959, 0.7222], ["O", 0.425, 0.9514, 0.8657], ["Si", 0.0915, 0.6948, 0.5379], ["Ge", 0.7752, 0.5532, 0.5552], ["O", 0.8506, 0.9929, 0.7633], ["Ge", 0.9417, 0.2175, 0.6903], ["O", 0.1047, 0.7065, 0.6513], ["O", 0.4757, 0.5233, 0.5145], ["O", 0.8288, 0.5009, 0.5085], ["O", 0.1005, 0.2038, 0.9549], ["Si", 0.1346, 0.4621, 0.8232], ["O", 0.4739, 0.7512, 0.9075], ["Ge", 0.1215, 0.6264, 0.744], ["O", 0.6066, 0.977, 0.8036], ["O", 0.2311, 0.6576, 0.5641], ["Si", 0.7253, 0.0371, 0.5224], ["O", 0.47, 0.1597, 0.9147], ["O", 0.4195, 0.94, 0.7501], ["Si", 0.9668, 0.202, 0.5361], ["O", 0.0132, 0.7253, 0.5784], ["Si", 0.8737, 0.4276, 0.9327], ["O", 0.9331, 0.5389, 0.9078], ["Si", 0.8692, 0.4498, 0.8171], ["O", 0.3089, 0.432, 0.4653], ["O", 0.3665, 0.0674, 0.6859], ["Si", 0.5539, 0.0023, 0.7589], ["O", 0.6348, 0.3729, 0.741], ["O", 0.5946, 0.1965, 0.9704], ["O", 0.3482, 0.6955, 0.6428], ["O", 0.4542, 0.2848, 0.6974], ["O", 0.3456, 0.5884, 0.9484], ["Ge", 0.7275, 0.0202, 0.6511], ["O", 0.8399, 0.4442, 0.7713], ["Si", 0.3229, 0.2819, 0.8049], ["Ge", 0.355, 0.705, 0.5909], ["O", 0.3763, 0.1087, 0.5537], ["O", 0.8785, 0.652, 0.6509], ["O", 0.5797, 0.9591, 0.926], ["Si", 0.2346, 0.7171, 0.6719], ["O", 0.7553, 0.2855, 0.4431], ["O", 0.0463, 0.9644, 0.921], ["Si", 0.8667, 0.6528, 0.6977], ["O", 0.4136, 0.8583, 0.5853], ["O", 0.5717, 0.1567, 0.4178], ["Si", 0.1336, 0.1022, 0.4712], ["O", 0.4228, 0.377, 0.98], ["Si", 0.4574, 0.4465, 0.4752], ["O", 0.8442, 0.341, 0.7001], ["Si", 0.5056, 0.4795, 0.5598], ["O", 0.8587, 0.0916, 0.6747], ["Si", 0.072, 0.8173, 0.9188], ["O", 0.9606, 0.3979, 0.9702], ["O", 0.9258, 0.3951, 0.3935], ["O", 0.0954, 0.4779, 0.6221], ["O", 0.0045, 0.3862, 0.8254], ["Si", 0.775, 0.8727, 0.7462], ["O", 0.1696, 0.8052, 0.514], ["O", 0.1205, 0.5958, 0.4028], ["Ge", 0.3467, 0.7411, 0.9366], ["O", 0.0148, 0.1818, 0.7363], ["Ge", 0.4515, 0.9647, 0.5487], ["O", 0.2431, 0.6259, 0.7113], ["O", 0.4015, 0.1843, 0.8306], ["O", 0.1947, 0.4301, 0.9725], ["O", 0.0726, 0.1138, 0.5149], ["Ge", 0.1565, 0.0798, 0.9284], ["O", 0.0486, 0.0399, 0.8005], ["O", 0.9984, 0.493, 0.4554], ["O", 0.7598, 0.3834, 0.8424], ["O", 0.6385, 0.8218, 0.8611], ["O", 0.6508, 0.4564, 0.5653], ["O", 0.739, 0.7893, 0.7854], ["O", 0.0394, 0.7424, 0.9591], ["Si", 0.4674, 0.1654, 0.6684], ["O", 0.8629, 0.169, 0.8259], ["O", 0.0771, 0.5463, 0.5252], ["O", 0.0238, 0.0845, 0.4387], ["O", 0.8708, 0.3005, 0.9078], ["Si", 0.8182, 0.7683, 0.5039], ["O", 0.8433, 0.7937, 0.7134], ["O", 0.793, 0.9155, 0.5075], ["O", 0.2552, 0.3814, 0.8335], ["O", 0.4348, 0.3492, 0.565], ["Ge", 0.0879, 0.3216, 0.6126], ["Ge", 0.3871, 0.1063, 0.8752], ["O", 0.2232, 0.9863, 0.4659], ["O", 0.6552, 0.1061, 0.486], ["Si", 0.6285, 0.2203, 0.4583], ["Si", 0.2699, 0.8565, 0.4845], ["O", 0.2596, 0.8518, 0.693], ["Si", 0.5317, 0.8768, 0.8895], ["O", 0.2682, 0.0068, 0.9575], ["O", 0.7563, 0.7379, 0.4582], ["Si", 0.9821, 0.6152, 0.8699], ["O", 0.2165, 0.218, 0.4551], ["O", 0.2263, 0.1175, 0.884], ["O", 0.1974, 0.0078, 0.7445], ["Si", 0.5146, 0.2891, 0.7411], ["Ge", 0.1912, 0.8743, 0.7975], ["O", 0.9852, 0.2399, 0.5821], ["O", 0.1544, 0.5146, 0.7791], ["O", 0.3949, 0.3442, 0.4039]]}, "definitions": "The barrier for holes is the channel's valence edge less the insulator's, and that for electrons is the insulator's conduction edge less the channel's. By our own rule, the glass's valence edge passes over one filled level for every 20 anions, which in oxides usually puts it 0.2 to 0.7 eV under the highest, and with nitrogen can put it further. Its conduction edge passes over up to as many empty levels that are spread over fewer than ten atoms.", "run_times": ["r²SCAN and HSE06 on the channel's crystal in our DFT code (8 atoms): 26 s on 16 vCPUs (Intel Xeon).", "melt, quench and vibrations of the glass with PET-MAD, 6 runs (120 atoms): 1,180 to 2,224 s each on 4 vCPUs (AMD EPYC, Intel Xeon).", "r²SCAN relaxation of the glass in our DFT code, 6 runs (120 atoms): 95 to 246 s each on 16 vCPUs (AMD EPYC, Intel Xeon).", "levels of the glass in our DFT code, once with HSE06 and twice with dielectric-dependent PBE0, 6 runs (120 atoms): 286 to 622 s each on 16 vCPUs (AMD EPYC).", "melt and quench of the insulator on the channel with PET-MAD, 10 runs (233 atoms): 927 to 1,444 s each on 16 vCPUs (AMD EPYC).", "r²SCAN relaxation of the stack in our DFT code, 10 runs (233 atoms): 106 to 284 s each on 16 vCPUs (AMD EPYC, Intel Xeon)."]}